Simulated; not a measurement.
{"formula": "NaClO4", "space_group": "Cmcm", "property": "phonon spectrum", "method": {"name": "harmonic phonons by finite displacements in r²SCAN", "program": "The DFT code for the forces and phonopy 4.13 for the interpolation, with our own scripts for the force constants and sums", "known_error": "In our tests of r²SCAN on insulators without moments, the highest optical frequency at Γ, without any longitudinal shift, was typically 1.3% from the measured one (91 crystals) and the entropy at 298 K 1.2% (62), with nine in ten within about 6 and 4%, but one soft polar mode was 30% too low."}, "notes": ["The force constants are from frozen waves at 10 distinct wavevectors, on a superlattice that is at least 12 Å across.", "The LO–TO splitting is from Born charges and ε∞ found by perturbation theory with r²SCAN.", "The optical frequencies at Γ are without the shift of the longitudinal modes.", "The sums over the modes are given whether or not the crystal survives to each temperature, and leave out anharmonicity and thermal expansion.", "An instability between the calculated wavevectors could be missed, as could a weak one to a uniform strain.", "The Debye temperature is that of a Debye spectrum with the same mean frequency, and can lie far from the usual one, which rests on the sound waves.", "The dispersion's lines are in the reciprocal axes of the conventional cell, and run from Γ up to the wave that doubles the primitive cell. A point with * is interpolated, which is least sure for the lowest branches, and can make a real mode imaginary. At ζ = 0 the longitudinal modes have their shift for that direction.", "Wavevectors q are in the reciprocal axes of the conventional cell.", "The remaining notes are on the crystal's structure and ground state.", "The gap in r²SCAN is typically 20 to 30% too narrow, by our tests."], "structure": {"cell": {"a": 7.051, "b": 6.375, "c": 7.044}, "sites": [["Na", "4c", 0, 0.1571, 0.25], ["Cl", "4c", 0, 0.6605, 0.25], ["O", "8f", 0, 0.2057, 0.5842], ["O", "8g", 0.1664, 0.5274, 0.25]], "relaxed_in": "r²SCAN", "starting_structure": "a measured one from the Crystallography Open Database"}, "values": {"has_imaginary_modes": false, "highest_frequency_cm-1": 1207, "optical_frequencies_at_gamma_cm-1": [35, 82, 84, 99, 102, 102, 104, 116, 122, 151, 151, 152, 154, 191, 197, 435, 437, 479, 484, 600, 610, 611, 618, 650, 652, 963, 965, 1096, 1103, 1111, 1113, 1134, 1161], "highest_longitudinal_frequency_at_gamma_cm-1": 1207, "frequencies_at_zone_boundary_cm-1": {"q = (0, 0, 1/2)": [25, 25, 55, 55, 97, 97, 99, 99, 111, 111, 126, 126, 151, 151, 152, 152, 193, 193, 436, 436, 482, 482, 610, 610, 613, 613, 652, 652, 964, 964, 1104, 1104, 1118, 1118, 1179, 1179], "q = (1, 0, 0)": [47, 59, 62, 74, 75, 76, 81, 89, 105, 113, 115, 125, 148, 152, 153, 155, 194, 196, 434, 443, 482, 488, 604, 611, 616, 616, 654, 658, 962, 964, 1119, 1126, 1136, 1150, 1155, 1163], "q = (1/2, 1/2, 0)": [53, 59, 75, 76, 76, 84, 100, 104, 111, 115, 124, 125, 135, 135, 163, 192, 194, 195, 435, 440, 479, 485, 606, 611, 613, 613, 655, 655, 963, 964, 1107, 1114, 1123, 1131, 1136, 1200], "q = (1/2, 1/2, 1/2)": [60, 60, 82, 82, 93, 93, 109, 109, 121, 121, 130, 130, 135, 135, 154, 154, 196, 196, 438, 438, 482, 482, 608, 608, 613, 613, 655, 655, 964, 964, 1110, 1110, 1114, 1114, 1181, 1181], "q = (1, 0, 1/2)": [66, 66, 70, 70, 77, 77, 98, 98, 120, 120, 125, 125, 151, 151, 153, 153, 175, 175, 438, 438, 485, 485, 610, 610, 614, 614, 656, 656, 963, 963, 1133, 1133, 1140, 1140, 1155, 1155]}, "dispersion_cm-1": {"(ζ, 0, 0)": {"ζ = 0": [0, 0, 0, 35, 82, 84, 99, 102, 102, 104, 122, 126, 151, 151, 154, 191, 197, 199, 435, 437, 479, 484, 600, 610, 618, 620, 650, 652, 963, 965, 1096, 1103, 1111, 1134, 1161, 1187], "ζ = 1/2": [28, 55, 79, 85, 92, 93, 95, 95, 98, 107, 113, 119, 135, 155, 158, 163, 192, 197, 435, 440, 480, 486, 602, 611, 617, 618, 652, 655, 963, 964, 1111, 1114, 1127, 1141, 1148, 1181], "ζ = 1": [47, 59, 62, 74, 75, 76, 81, 89, 105, 113, 115, 125, 148, 152, 153, 155, 194, 196, 434, 443, 482, 488, 604, 611, 616, 616, 654, 658, 962, 964, 1119, 1126, 1136, 1150, 1155, 1163]}, "(0, ζ, 0)": {"ζ = 0": [0, 0, 0, 35, 82, 84, 99, 102, 102, 104, 116, 122, 151, 152, 154, 191, 197, 219, 435, 437, 479, 484, 600, 610, 611, 618, 652, 661, 963, 965, 1096, 1103, 1111, 1113, 1161, 1207], "ζ = 1/2": [56, 57, 69, 71, 78, 80, 93, 94, 102, 111, 115, 124, 151, 154, 154, 182, 193, 196, 434, 441, 479, 485, 606, 611, 613, 613, 654, 660, 963, 964, 1110, 1118, 1124, 1133, 1142, 1195], "ζ = 1": [47, 59, 62, 74, 75, 76, 81, 89, 105, 113, 115, 125, 148, 152, 153, 155, 194, 196, 434, 443, 482, 488, 604, 611, 616, 616, 654, 658, 962, 964, 1119, 1126, 1136, 1150, 1155, 1163]}, "(0, 0, ζ)": {"ζ = 0": [0, 0, 0, 35, 82, 84, 99, 102, 102, 104, 116, 128, 151, 151, 152, 154, 197, 229, 435, 437, 479, 484, 610, 610, 611, 618, 650, 652, 963, 965, 1096, 1111, 1113, 1134, 1161, 1188], "ζ = 1/4*": [13, 29, 33, 54, 80, 97, 101, 103, 105, 106, 115, 128, 151, 152, 152, 153, 191, 217, 436, 437, 480, 483, 610, 611, 611, 616, 650, 652, 964, 965, 1098, 1110, 1112, 1127, 1168, 1186], "ζ = 1/2": [25, 25, 55, 55, 97, 97, 99, 99, 111, 111, 126, 126, 151, 151, 152, 152, 193, 193, 436, 436, 482, 482, 610, 610, 613, 613, 652, 652, 964, 964, 1104, 1104, 1118, 1118, 1179, 1179]}}, "density_of_states": {"bin_width_cm-1": 100, "percent_of_modes": [20, 29, 1, 0, 11, 0, 17, 0, 0, 6, 0, 16, 0]}, "mean_frequency_cm-1": 456, "mean_frequency_by_element_cm-1": {"Na": 152, "Cl": 659, "O": 482}, "debye_temperature_of_the_mean_frequency_K": 876, "widest_gap_cm-1": 301, "branch_groups": [{"branches": 18, "range_cm-1": [0, 229], "kinetic_energy_percent": {"O": 55, "Na": 33, "Cl": 12}}, {"branches": 2, "range_cm-1": [434, 443], "kinetic_energy_percent": {"O": 100}}, {"branches": 2, "range_cm-1": [479, 488], "kinetic_energy_percent": {"O": 100}}, {"branches": 4, "range_cm-1": [600, 620], "kinetic_energy_percent": {"O": 79, "Cl": 21}}, {"branches": 2, "range_cm-1": [650, 661], "kinetic_energy_percent": {"O": 79, "Cl": 21}}, {"branches": 2, "range_cm-1": [962, 965], "kinetic_energy_percent": {"O": 100}}, {"branches": 6, "range_cm-1": [1096, 1207], "kinetic_energy_percent": {"O": 56, "Cl": 44}}], "zero_point_energy_meV_per_atom": 84.9, "vibrational_free_energy_meV_per_atom": {"50 K": 84, "100 K": 81, "200 K": 68, "298 K": 48, "600 K": -47, "1000 K": -223}, "vibrational_entropy_J_per_K_mol_atoms": {"50 K": 3.0, "100 K": 8.5, "200 K": 16.8, "298 K": 22.9, "600 K": 36.4, "1000 K": 48.0}, "isochoric_heat_capacity_J_per_K_mol_atoms": {"50 K": 5.7, "100 K": 10.0, "200 K": 14.0, "298 K": 16.8, "600 K": 21.6, "1000 K": 23.5}, "isochoric_specific_heat_at_298_K_J_per_g_K": 0.825, "mean_on_site_force_constant_N_per_m": {"Na": 35, "Cl": 1354, "O": 355}, "rms_displacement_along_one_axis_at_298_K_Å": {"Na": 0.152, "Cl": 0.122, "O": 0.168}, "rms_displacement_along_one_axis_at_0_K_Å": {"Na": 0.074, "Cl": 0.05, "O": 0.076}, "rms_displacement_by_axis_at_298_K_Å": {"Na": {"a": 0.169, "b": 0.145, "c": 0.14}, "Cl": {"a": 0.127, "b": 0.111, "c": 0.127}, "O": {"a": 0.174, "b": 0.153, "c": 0.176}}}, "measured": ["Measured: heat capacity 110.4 J/(mol K) (298.15 K).", "Measured: heat capacity 18.55 J/(K·mol of atoms) (298 K).", "Measured: heat capacity 111.3 J/(mol K) (298 K).", "Measured: standard entropy 142.3 J/(mol K) (298 K)."], "ground_state": {"method": "r²SCAN", "program": "dft", "energy_above_hull_meV_per_atom": 66, "magnetic_order": "none"}, "notes_on_the_results": {"notes": ["The zone's boundary is listed only where a wave doubles the cell. The softest mode there has 53% of its kinetic energy on O, 29% on Cl and 18% on Na, and moves the atoms mostly along a."]}, "run_times": {"this_property": ["r²SCAN single point, 51 runs: from 9 s (12 atoms, 64 k-points) to 24 s (24 atoms, 32 k-points) on 4 vCPUs (AMD EPYC), summing to 17 min.", "r²SCAN single point, 23 runs (48 atoms, 16 k-points): 12 to 17 s each on 16 vCPUs (AMD EPYC), summing to 5.7 min.", "r²SCAN DFPT permittivity and Born charges with their ground state (12 atoms, 72 k-points, further k-points of its own for the field's response): 9 s on 16 vCPUs (AMD EPYC).", "phonopy, phonon spectrum and thermal properties from given force constants (12 atoms): 2 s on 4 vCPUs (AMD EPYC).", "phonopy, phonon density of states from given force constants (12 atoms): 2 s on 4 vCPUs (AMD EPYC).", "phonopy, phonon dispersion from given force constants (12 atoms): 2 s on 4 vCPUs (AMD EPYC).", "Together these used 2.7 vCPU-hours."]}}